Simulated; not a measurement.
{"formula": "UTiNb2O10", "space_group": "Fddd", "property": "orbital make-up of the electronic states", "method": {"name": "r²SCAN, with Löwdin's projections of the states", "program": "our DFT code", "known_error": "In our tests on 61 crystals, our DFT code and VASP agreed within 0.05 eV on a centre and 1 point on a share nine times in ten, but another choice of orbitals often changes a share by 10 to 60% of itself, and typically moves a centre by 0.1 eV, or by 0.3 for an early metal's d and 0.7 for a metal's p."}, "notes": ["Our DFT code projects the states on free atoms' orbitals, made orthogonal by Löwdin's method, and our own script averages over energy, so counts and shares are approximate.", "A shell's centre is the mean energy of the middle 80% of its filled states, over all its element's atoms, and its marks are the means around their 10% and 90% points. Its count includes its share of the bonds, so a formally empty shell has one too.", "What a shell has below the lowest energy that is counted, as in the 2s bands of N, O and F, is left out, so its count can be short.", "Energies are from the valence-band top, and states are counted down to −12 eV. A shell may have gaps between its marks, so its centre is a mean and needn't be a level. Weight in a distant band can pull a mark far out, and the centre too.", "In reality the 5f states of U are much changed by spin–orbit coupling and by correlation, which are left out, so their figures are only a rough guide.", "The shares of the highest filled and the lowest empty state are means over any states that are degenerate with them. Those within 0.3 eV can differ, since a flatter band nearby can outweigh that state.", "The rest of the states lies in shells that aren't named, such as most elements' outer s, or in no orbital, as between the atoms. Most metals' empty p shells aren't projected on, so their neighbours' counts and shares take in part of that weight.", "The d shell of U is wide enough to take in part of the neighbours' states, so its weight in the filled states can be too high.", "The remaining notes are on the crystal's structure and ground state.", "Where empty 5f levels set the gap, that in r²SCAN can be far narrower than a hybrid functional's, and we haven't tested it against measurement.", "With spin–orbit coupling a gap in r²SCAN is usually too narrow, so it needn't be nearer the real one than the gap without."], "values": {"filled_shells": {"U 6d": {"electrons_per_atom": 1.6, "centre_eV": -3.07, "lower_mark_eV": -4.3, "upper_mark_eV": -1.7}, "U 5f": {"electrons_per_atom": 2.6, "centre_eV": -1.71, "lower_mark_eV": -3.0, "upper_mark_eV": -0.5}, "Ti 3d": {"electrons_per_atom": 1.9, "centre_eV": -3.11, "lower_mark_eV": -4.4, "upper_mark_eV": -1.4}, "Nb 4d": {"electrons_per_atom": 2.5, "centre_eV": -3.46, "lower_mark_eV": -4.7, "upper_mark_eV": -1.6}, "O 2p": {"electrons_per_atom": 4.7, "centre_eV": -2.2, "lower_mark_eV": -4.2, "upper_mark_eV": -0.5}}, "shares_within_0.3_eV_of_the_valence_band_top_percent": {"O 2p": 90, "U 5f": 6, "Nb 4d": 1, "Ti 3d": 1, "the rest": 3}, "shares_within_0.3_eV_of_the_conduction_band_bottom_percent": {"U 5f": 96, "O 2p": 2, "Ti 3d": 1, "Nb 4d": 1, "the rest": 1}, "shares_of_the_highest_filled_state_percent": {"O 2p": 98, "Ti 3d": 1, "the rest": 1}, "shares_of_the_lowest_empty_state_percent": {"U 5f": 95, "Ti 3d": 2, "Nb 4d": 1, "O 2p": 1}}, "structure": {"origin_choice": 2, "cell": {"a": 7.239, "b": 12.479, "c": 16.902}, "sites": [["U", "8a", 0.125, 0.125, 0.125], ["Ti", "8b", 0.125, 0.125, 0.625], ["Nb", "16g", 0.125, 0.125, 0.4029], ["O", "16f", 0.125, 0.3289, 0.125], ["O", "16g", 0.125, 0.125, 0.0197], ["O", "16g", 0.125, 0.125, 0.5085], ["O", "32h", 0.0746, 0.2735, 0.8744]], "relaxed_in": "r²SCAN", "starting_structure": "a calculated one from the Materials Project"}, "ground_state": {"method": "r²SCAN", "program": "our DFT code", "energy_above_hull_meV_per_atom": 0, "magnetic_order": "none"}, "run_times": {"this_property": ["Our DFT code, r²SCAN single point with density of states (28 atoms, 5×5×5 k-mesh, 10×10×10 k-mesh for the density of states): 66 s on 16 vCPUs (AMD EPYC)."]}}